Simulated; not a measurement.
{"formula": "NaCuZr2F11", "space_group": "P-1", "property": "relaxed structure and formation energy", "method": {"name": "r²SCAN+U (U = 3 eV on Cu)", "program": "dft", "known_error": "On oxides, oxysalts and halides of mono- and divalent Cu in our tests, each left out of the fit of its elements' energies, it missed measured formation enthalpies by 0.02 eV per atom on average. Its competing phases and elements may have used one too. Put on one zero, their energies agreed within 0.13 meV per atom in nine of ten, but about one magnetic run in fifty ended in another state."}, "notes": ["The hull is built from a list of measured and predicted phases of these elements, in the same method. Most of those were relaxed by a learned potential and then loosely by DFT, which in a few left the potential's cell as it was.", "The energies of the metals with a U, and of O₂, F₂ and Cl₂, each have a shift that is fitted to measured formation enthalpies.", "A label such as F1 counts that element's sites, in the structure's order.", "The formation energy is relative to bcc Na, Cu's fitted energy, ω-Zr (not its usual form) and F₂'s fitted energy.", "Our list of phases has no other structure of this formula, so none was compared.", "In our tests on five chlorides and bromides, the gap in r²SCAN with a U was up to 1.5 eV too narrow. We have tested no fluoride, whose gap may be several eV too narrow.", "r²SCAN+U can choose the wrong magnetic order, or give one to a crystal that really has none."], "caution": "Some of these results are doubtful; see the notes after them.", "values": {"formation_energy_eV_per_atom": -3.5, "energy_above_hull_meV_per_atom": 11, "band_gap_eV": 3.29, "gap_is_direct": false, "least_direct_gap_eV": 3.31, "density_g_per_cm3": 3.78, "volume_Å3_per_atom": 13.99, "magnetic_order": "ferromagnetic", "kind_of_order_is_decided_in_this_method": false, "net_moment_μB_per_formula_unit": 1.0, "dimensions_of_bonding": 3, "is_polar": false, "nearest_neighbours_Å": {"Cu–F": 1.91, "Zr–F": 1.95, "Na–F": 2.2}, "neighbours": {"Na": "8 F (6 at 2.20 to 2.47 and 2 at 2.99 Å) [distorted NaF₈ hexagonal bipyramid]", "Cu": "6 F (2 at 1.91, 2 at 1.94 and 2 at 2.30 Å) [CuF₆ octahedron, uneven bonds, angles 84 to 96°]", "Zr": "7 F at 1.95 to 2.15 Å [ZrF₇ pentagonal bipyramid]", "F1": "2 Zr at 2.09 Å (180° apart)", "F2": "1 Zr at 2.01 Å, 1 Cu at 2.30 Å and 1 Na at 2.47 Å", "F3": "1 Cu at 1.94 Å and 1 Zr at 2.04 Å (Cu–F–Zr 164°)", "F4": "1 Cu at 1.91 Å, 1 Zr at 2.09 Å (Cu–F–Zr 147°) and 1 Na at 2.99 Å", "F5": "1 Zr at 1.95 Å and 1 Na at 2.20 Å", "F6": "2 Zr at 2.15 Å and 1 Na at 2.24 Å"}, "shortest_distances_of_other_pairs_Å": {"Zr–Zr": 3.63, "Na–Zr": 3.66, "Cu–Zr": 3.84, "Na–Cu": 3.9}, "lowest_mixture_of_other_formulas": [{"formula": "Na7Zr6F31", "space_group": "R3", "share_of_atoms": 0.419, "formation_energy_eV_per_atom": -3.789, "structure_is_from": "the Materials Project"}, {"formula": "ZrF4", "space_group": "P2_1/c", "share_of_atoms": 0.381, "formation_energy_eV_per_atom": -4.062, "structure_is_from": "the Materials Project"}, {"formula": "CuF2", "space_group": "P2_1/c", "share_of_atoms": 0.2, "formation_energy_eV_per_atom": -1.878, "structure_is_from": "the Materials Project"}], "energy_above_that_mixture_meV_per_atom": 11}, "structure": {"cell": {"a": 5.44, "b": 5.768, "c": 7.669, "alpha": 110.64, "beta": 96.41, "gamma": 106.45}, "sites": [["Na", "1a", 0, 0, 0], ["Cu", "1g", 0, 0.5, 0.5], ["Zr", "2i", 0.4861, 0.2677, 0.7637], ["F", "1f", 0.5, 0, 0.5], ["F", "2i", 0.2004, 0.9286, 0.7205], ["F", "2i", 0.203, 0.3786, 0.6509], ["F", "2i", 0.2521, 0.5088, 0.346], ["F", "2i", 0.2256, 0.8021, 0.1139], ["F", "2i", 0.3598, 0.3305, 0.0277]], "relaxed_in": "r²SCAN+U (U = 3 eV on Cu)", "before_relaxation": {"source": "a calculated one from the Materials Project", "space_group": "P-1", "cell": {"a": 5.569, "b": 5.89, "c": 7.768, "alpha": 110.49, "beta": 96.15, "gamma": 105.98}, "sites": [["Na", "1a", 0, 0, 0], ["Cu", "1g", 0, 0.5, 0.5], ["Zr", "2i", 0.4842, 0.268, 0.763], ["F", "1f", 0.5, 0, 0.5], ["F", "2i", 0.1906, 0.9448, 0.7178], ["F", "2i", 0.222, 0.3999, 0.6503], ["F", "2i", 0.2408, 0.5163, 0.3415], ["F", "2i", 0.2486, 0.8221, 0.1136], ["F", "2i", 0.3469, 0.3392, 0.0239]]}}, "notes_on_the_results": {"notes": ["DFT reaches this structure both by itself and after a learned potential has taken the relaxation's first steps. No distortion of lower symmetry was looked for, except any that an order of spins or orbitals brings, so the crystal may be unstable against one.", "The lowest orders that were compared lie within 1 meV per magnetic atom of each other, so in this method the crystal would order only below about 10 K, if at all, unless other pairs of spins couple more strongly.", "The magnetic order is undecided, since the lowest states are too close to rank with confidence.", "Occupations of the d shells' natural orbitals, out of 1 for each spin, with U = 3 eV on Cu: Cu, majority 1.00, 0.99 × 4 and minority 1.00 × 2, 0.99 × 2, 0.18.", "The electrons with a U may settle in several states, and this is the lowest that a search found in this cell.", "The band gap is indirect, from the zone-boundary point k = (0, 0, 0.5) to the zone-boundary point k = (0, 0.5, 0). Both edges of the gap belong to the minority spin. The least direct gap within one spin lies at Γ. Here k is in the reciprocal axes of the conventional cell."]}, "run_times": {"relaxation_and_ground_state": ["r²SCAN+U single point, 21 runs (spin-polarised): from 8 s (15 atoms, 60 k-points, light settings) to 61 s (30 atoms, 120 k-points) on 16 vCPUs, summing to 6.1 min.", "r²SCAN+U single point, 3 runs (15 atoms, light settings): from 9 s (60 k-points) to 17 s (36 k-points, spin-polarised) on 4 vCPUs (AMD EPYC), summing to 40 s.", "r²SCAN+U search for the lowest filling of the orbitals, 3 runs (15 atoms, 18 k-points, spin-polarised, light settings): 20 to 27 s each on 4 vCPUs (AMD EPYC), summing to 68 s.", "r²SCAN+U relaxation, 2 runs (15 atoms, spin-polarised): 17 s (36 k-points, 8 steps) and 22 s (60 k-points, 7 steps) on 16 vCPUs (AMD EPYC).", "r²SCAN+U single point with band energies, 2 runs (15 atoms, 240 k-points, spin-polarised): 28 s (bands at 59 k-points) and 32 s (bands at 185 k-points) on 16 vCPUs (AMD EPYC).", "Together these used 2.2 vCPU-hours."]}}